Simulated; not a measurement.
{"formula": "CuNb2O6", "space_group": "P2_1/c", "property": "vacancy", "of": {"defect": "O vacancy", "site": ["O", "4e", 0.4443, 0.0789, 0.8397], "charge": 0}, "method": {"name": "r²SCAN supercell, relaxed in a fixed cell", "program": "dft", "known_error": "In 25 pure metals the vacancy's energy was 0.3 eV from the measured one on average and up to 1.1 eV off, and O's in twelve oxides 0.8 eV and up to 1.9; no alloy or metallic compound was checked, and of magnetic compounds only two oxides, whose O vacancies were 0.3 and 0.9 eV too high."}, "notes": ["Those differ slightly, which adds to the error of any difference between the runs, and can by itself fail a check.", "It is in an antiferromagnetic supercell of 144 atoms that repeats every 11.3 Å.", "In the compound the chemical potential of O is at most its element's, and wherever it is lower, the vacancy costs less by as much.", "Only the neutral defect was calculated, though in a crystal with a gap a charged one may cost less.", "An element's sites are numbered in the order in which the structure lists them.", "The remaining notes are on the crystal's structure and ground state.", "r²SCAN can choose the wrong magnetic order, or give one to a crystal that really has none."], "caution": "The crystal's structure or ground state is in some doubt; see the notes after the results.", "structure": {"cell": {"a": 4.999, "b": 14.221, "c": 5.786, "beta": 92.35}, "sites": [["Cu", "4e", 0.2497, 0.0023, 0.1537], ["Nb", "4e", 0.2372, 0.6584, 0.2084], ["Nb", "4e", 0.2707, 0.1623, 0.6517], ["O", "4e", 0.0511, 0.5987, 0.9321], ["O", "4e", 0.073, 0.5773, 0.4068], ["O", "4e", 0.0978, 0.246, 0.3452], ["O", "4e", 0.4012, 0.7449, 0.9133], ["O", "4e", 0.4443, 0.0789, 0.8397], ["O", "4e", 0.4363, 0.0967, 0.3562]], "relaxed_in": "r²SCAN", "starting_structure": "a measured one from the Crystallography Open Database"}, "values": {"formation_energy_with_its_atom_put_in_its_element_eV": 3.67, "the_same_with_no_atom_moved_eV": 4.86, "element_as": "O₂ molecules", "change_of_net_moment_muB": null}, "ground_state": {"method": "r²SCAN", "program": "dft", "energy_above_hull_meV_per_atom": 2, "magnetic_order": "antiferromagnetic"}, "notes_on_the_results": {"notes": ["Of the sites that DFT relaxed, the cheapest is O5.", "Relaxing moves the nearest atoms: 1 Nb by 0.48 Å outwards; 1 Cu by 0.05 Å outwards. The only distance that shortens by 0.4 Å or more, to under 3.6 Å, is Nb–O, from 2.28 to 1.86 Å.", "It has a net moment of 2.77 μB. This cell's electrons don't divide between the spins in whole numbers, as a lone defect's would, so its moment is unsure. The crystal's gap in r²SCAN is 1.27 eV, and the vacancy leaves 2.0 electrons in it, about 0.4 eV above the valence band, and 2.0 electrons in levels about 0.1 eV under the conduction band. Further filled levels lie up to about 0.2 eV above the valence band. In so small a cell, the vacancy's energy can lie 0.5 eV from a lone one's.", "A learned potential (PET-OMat) gave DFT its first guesses, and found no other low minimum by pushing the atoms around this vacancy. From the undistorted crystal, DFT reached the same energy. Also relaxed: O2, 0.03 eV higher (its largest move is Nb's 0.46 Å, its shortest new contact is Nb–O at 1.87 Å and its highest filled level lies about 1.3 eV above the valence band); O1, 0.35 eV higher (its largest move is Nb's 0.33 Å and its highest filled level lies about 1.3 eV above the valence band); O6, 0.43 eV higher (its largest move is Nb's 0.38 Å and its highest filled level lies about 1.3 eV above the valence band); O3 from its first guess, 0.69 eV higher; O3 from the undistorted crystal, 0.69 eV higher; O4, 1.03 eV higher.", "The remaining notes are on the crystal's structure and ground state.", "Without a U, the gap in r²SCAN of a compound with moments on an open d shell can be several times too narrow."]}, "run_times": {"this_property": ["Choice of a supercell: 1 s on 16 vCPUs (AMD EPYC).", "The learned potential PET-OMat, relaxations of a supercell with a vacancy (143 atoms, 6 defect positions): 4.0 min on 16 vCPUs (AMD EPYC).", "r²SCAN relaxation in a fixed cell, 2 runs (143 atoms, 4 k-points, spin-polarised): 58 min (8 steps) and 1.7 h (19 steps) on 16 vCPUs (AMD EPYC).", "r²SCAN relaxation in a fixed cell, 2 runs (143 atoms, 4 k-points, spin-polarised, 10 steps): 3.6 to 3.8 h each on 32 vCPUs (AMD EPYC).", "r²SCAN single point, 23 runs (143 atoms, spin-polarised): from 77 s (4 k-points) to 4.5 min (12 k-points) on 16 vCPUs (AMD EPYC), summing to 43 min.", "r²SCAN relaxation in a fixed cell, 3 runs (143 atoms, 4 k-points, spin-polarised): from 2.0 min (6 steps) to 3.5 min (7 steps) on 16 vCPUs (AMD EPYC), summing to 8.4 min.", "r²SCAN single point, 4 runs (spin-polarised): from 20 s (72 atoms, 8 k-points) to 1.8 min (143 atoms, 4 k-points) on 16 vCPUs, summing to 4.2 min.", "r²SCAN relaxation in a fixed cell, 15 runs (4 k-points, spin-polarised): from 97 s (143 atoms, 2 steps) to 4.5 min (143 atoms, 8 steps) on 16 vCPUs (AMD EPYC), summing to 46 min.", "r²SCAN relaxation in a fixed cell, with its SCF unconverged, 2 runs (143 atoms, 4 k-points, spin-polarised): 17 to 18 min each on 16 vCPUs (AMD EPYC).", "r²SCAN single point, with its SCF unconverged (143 atoms, 4 k-points, spin-polarised): 17 min on 16 vCPUs (AMD EPYC).", "r²SCAN single point (143 atoms, 4 k-points, spin-polarised): 41 min on 32 vCPUs (AMD EPYC).", "Together these used 342 vCPU-hours.", "Its runs, timed or not, include those on the perfect crystal, but not any shared ones behind its element's energy."]}}